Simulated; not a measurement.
{"material": "amorphous SiO₂/largely crystalline HfO₂ with an oxide layer of 50% Dy and 50% Ga", "family": "dipole layers between amorphous silica and largely crystalline hafnia", "design": {"dopant": "Ga", "codopant": "Dy", "share": 50}, "added_cations_1e14_per_cm2": {"Dy": 3.63, "Ga": 3.63}, "method": "Learned potentials made this structure. NEP89 quenched the two films, and PET-MAD relaxed them, and then, with every mass set to 25 u, melted the middle of the stack at 5000 K, held it at 3200 K for 4.5 ps, cooled it to 1400 K in 9 ps and then to 100 K, and relaxed it. r²SCAN in our DFT code at 500 eV (PAW, Γ point, dipole correction) then relaxed it for up to 12 steps, towards 0.12 eV/Å. Atoms tagged 0 stayed where the potentials put them, and those tagged 2 moved as one body. The undoped stacks' and crystalline oxides' values were calculated beforehand in our DFT code, with the same PAW files. A threshold shift is the vacuum step of a blank, which is the same stack with a layer of HfO₂, less this stack's. The learned potential is poor for open 4f shells, so it melted Y in place of Dy, and only the DFT relaxation tells the two apart. There Dy is trivalent, with its 4f electrons held in the core, so their levels are left out of the gap.", "check_against_measurements": "This method missed its check: for six elements, differences between mean shifts were 0.32 V off, where 0.25 was allowed and predicting no change gives 0.44. That supports a large change's direction, and not its size. The other quantities are unchecked. Measured with Dy alone, in other stacks: about −0.25 V from a 1 nm cap, of which an unknown share reached the interface (Van Elshocht et al., Journal of Vacuum Science and Technology B 27, 209, 2009). No measured shift was compared for Ga.", "limits": "There is no silicon channel, gate metal or fixed charge, and the layer was put at the interface by hand. The potentials have no explicit long-range electrostatics. PET-MAD's energies favour large dipoles more than r²SCAN's do, so it probably exaggerates differences between layers. The slab's free faces can set its gap. The melt's height is fixed by an assumed volume for each oxide, which the added thickness mostly repeats.", "note": "This is one small glass. Its step scatters from glass to glass by 0.6 to 1.2 V, depending on the layer, so only the mean of many is a prediction. A state's shares are as our DFT code divides it among the atoms, and another division would give other shares.", "caution": "Some of these results are doubtful; see the notes after them.", "zero_of_the_shifts": "The blank only adds HfO₂ to HfO₂, which should shift nothing, yet its vacuum step lies 0.26 ± 0.05 V from that of the stack with no layer, for an unknown cause. So the zero of these shifts is unsure by about that much, and those from the blank were mostly more negative than the measured ones. This layer's mean shift is negative from the blank and positive from the stack with no layer, so the calculation doesn't show which way it moves a threshold.", "threshold_shift_of_all_cells_V": {"mean": -0.204, "standard_error": 0.069, "cells": 127, "mean_from_the_stack_with_no_layer": 0.061}, "r2SCAN": {"vacuum_step_hafnia_less_silica_eV": -1.029, "slab_gap_eV": 4.297, "highest_filled_state_shares": {"O": 0.95, "Si": 0.0, "Hf": 0.05, "Ga": 0.0, "Dy": 0.0}, "lowest_empty_state_shares": {"O": 0.49, "Si": 0.02, "Hf": 0.37, "Ga": 0.09, "Dy": 0.02}, "threshold_shift_V": -0.877, "largest_force_left_eV_per_angstrom": 0.115, "dopants": {"Dy": {"effective_coordination_number": 5.37, "oxygen_bond_angstrom": 2.265, "share_of_its_oxygens_on_Si": 0.58, "share_of_its_oxygens_on_Hf": 0.53}, "Ga": {"effective_coordination_number": 3.99, "oxygen_bond_angstrom": 1.862, "share_of_its_oxygens_on_Si": 0.33, "share_of_its_oxygens_on_Hf": 0.67}}, "Si_O_Si_bridges": 40, "oxygens_on_one_Si": 16, "O_O_bonds": 0}, "structure_from_the_learned_potentials": {"cell_angstrom": [10.5, 10.5, 29.0], "elements": "O O O O O Si O Si O O O O Si O Si O Si O Si O O O O Si O Si Si Si O Si O O O Si O Si Si O Si Si O O Si O O Si O Si O O O O O O O Si Si O O O O Si O O O O O O Si O O Si O Hf O O O O Hf Hf O O Hf O O Hf O O Hf O Hf O O O O O Hf O Hf O O O O O O O Hf O O O Hf Hf Hf O O Hf O Hf Hf O O O Hf Hf Hf O O O O O O Hf Hf Hf O O Hf O O O O O O Hf O O O Ga O O Dy O O O Dy Dy O O O O Ga Ga Dy Ga", "tags": "00010111010101100110000000010110111000000010110111001100010111111011110112222121121122112121222212112222122121122112121222111122211211121111121211111111111111111111", "positions_angstrom": [[1.98, 3.914, 8.0], [7.871, 2.614, 8.118], [5.545, 5.747, 6.622], [3.785, 6.285, 9.668], [4.013, 0.08, 6.042], [1.472, 1.162, 12.252], [2.728, 2.199, 12.543], [0.775, 5.427, 11.738], [9.98, 6.447, 5.241], [7.222, 0.497, 12.364], [4.756, 4.007, 8.39], [8.787, 2.42, 15.121], [0.583, 4.335, 8.73], [5.442, 8.234, 10.5], [3.933, 7.663, 10.545], [0.914, 9.46, 8.98], [7.845, 2.907, 6.503], [2.128, 4.877, 12.493], [2.216, 10.212, 9.534], [8.814, 4.104, 5.982], [8.344, 1.584, 5.668], [6.611, 7.559, 8.299], [1.002, 4.284, 5.587], [5.262, 9.753, 6.658], [1.362, 9.98, 6.466], [8.335, 0.04, 6.19], [10.143, 5.045, 6.081], [8.063, 10.491, 11.042], [5.351, 8.254, 6.035], [4.829, 4.936, 14.8], [3.765, 7.251, 12.098], [2.798, 0.661, 8.294], [0.116, 2.001, 12.651], [8.625, 2.263, 16.751], [9.202, 9.44, 11.479], [9.176, 7.733, 5.879], [5.084, 4.227, 6.82], [10.095, 8.07, 7.176], [2.203, 3.553, 6.412], [0.196, 9.522, 7.531], [6.27, 3.27, 6.252], [4.989, 9.603, 8.245], [4.555, 7.625, 13.448], [9.394, 0.018, 7.445], [7.223, 9.883, 9.766], [4.622, 4.852, 9.778], [2.123, 1.965, 6.107], [3.29, 3.724, 12.363], [9.921, 10.432, 18.76], [8.252, 6.582, 11.009], [6.756, 10.362, 6.53], [8.835, 9.25, 5.261], [0.783, 4.896, 10.216], [6.172, 7.83, 13.426], [10.26, 2.956, 8.903], [2.582, 0.539, 6.695], [6.294, 7.138, 6.752], [3.05, 8.943, 10.11], [7.734, 7.048, 6.071], [4.396, 4.033, 13.508], [8.704, 1.398, 10.437], [7.471, 5.189, 11.097], [6.114, 5.25, 10.23], [10.144, 4.897, 12.837], [1.747, 0.657, 10.754], [10.331, 5.324, 7.683], [4.054, 8.985, 14.157], [8.392, 3.911, 10.465], [8.772, 2.681, 9.45], [4.082, 4.382, 16.111], [3.7, 4.014, 6.004], [6.129, 8.848, 9.19], [5.242, 0.569, 15.82], [1.835, 7.343, 22.232], [5.332, 0.66, 23.759], [0.084, 0.974, 21.933], [5.331, 3.467, 23.697], [1.719, 2.094, 20.087], [8.836, 2.093, 22.227], [2.353, 3.696, 16.593], [7.062, 5.175, 19.364], [1.832, 0.66, 23.755], [1.168, 6.263, 18.332], [9.014, 7.599, 20.155], [5.336, 8.72, 23.706], [5.336, 7.344, 22.236], [7.939, 0.857, 17.148], [2.455, 1.974, 15.416], [3.586, 10.009, 23.331], [4.613, 10.092, 18.798], [0.086, 10.011, 23.329], [10.192, 10.053, 15.573], [3.584, 0.975, 21.939], [8.835, 5.908, 23.757], [5.33, 5.907, 23.759], [7.089, 8.752, 21.754], [0.402, 5.757, 14.71], [0.084, 6.227, 21.937], [0.3, 9.022, 19.725], [5.32, 7.513, 20.059], [1.833, 5.907, 23.753], [3.584, 6.227, 21.937], [1.831, 3.467, 23.692], [7.084, 6.228, 21.944], [2.993, 7.31, 17.986], [3.578, 3.497, 21.742], [0.082, 4.756, 23.322], [0.925, 3.869, 15.13], [0.084, 8.747, 21.751], [6.351, 5.203, 15.086], [0.16, 3.147, 19.308], [3.58, 4.757, 23.323], [5.333, 2.093, 22.23], [2.184, 9.963, 19.685], [0.632, 7.026, 11.73], [7.086, 10.01, 23.335], [7.675, 6.791, 17.411], [1.833, 2.092, 22.223], [7.018, 3.286, 19.623], [1.838, 8.718, 23.701], [8.833, 3.469, 23.696], [0.079, 3.498, 21.739], [3.12, 7.902, 16.009], [5.999, 9.778, 17.241], [3.588, 8.43, 19.533], [7.428, 9.093, 18.457], [7.082, 3.501, 21.744], [7.085, 0.978, 21.946], [8.836, 8.719, 23.709], [7.753, 3.445, 17.513], [2.597, 9.698, 16.488], [7.083, 4.758, 23.328], [7.239, 7.253, 19.363], [3.481, 1.207, 19.524], [1.719, 7.372, 20.078], [8.839, 0.661, 23.756], [9.095, 9.558, 17.206], [1.681, 5.872, 16.415], [1.784, 4.263, 18.504], [10.179, 2.429, 17.384], [3.294, 1.974, 17.756], [3.593, 8.751, 21.75], [5.319, 2.182, 20.004], [8.836, 7.346, 22.237], [1.321, 10.45, 13.373], [1.461, 7.623, 14.689], [4.105, 6.449, 14.535], [3.46, 0.762, 16.262], [5.076, 8.207, 16.643], [7.26, 4.615, 12.577], [7.526, 6.984, 15.095], [0.021, 7.988, 17.933], [3.93, 3.883, 10.879], [9.943, 5.049, 18.676], [8.67, 3.091, 12.883], [0.435, 1.593, 14.913], [9.272, 5.62, 15.758], [8.815, 2.507, 20.014], [7.429, 9.213, 15.7], [9.458, 7.727, 13.8], [0.371, 8.997, 14.186], [8.523, 5.184, 17.473], [6.139, 10.019, 14.038], [9.397, 7.674, 11.883]]}, "structure_after_r2SCAN": {"cell_angstrom": [10.5, 10.5, 29.0], "elements": "O O O O O Si O Si O O O O Si O Si O Si O Si O O O O Si O Si Si Si O Si O O O Si O Si Si O Si Si O O Si O O Si O Si O O O O O O O Si Si O O O O Si O O O O O O Si O O Si O Hf O O O O Hf Hf O O Hf O O Hf O O Hf O Hf O O O O O Hf O Hf O O O O O O O Hf O O O Hf Hf Hf O O Hf O Hf Hf O O O Hf Hf Hf O O O O O O Hf Hf Hf O O Hf O O O O O O Hf O O O Ga O O Dy O O O Dy Dy O O O O Ga Ga Dy Ga", "tags": "00010111010101100110000000010110111000000010110111001100010111111011110112222121121122112121222212112222122121122112121222111122211211121111121211111111111111111111", "positions_angstrom": [[1.98, 3.914, 8.0], [7.871, 2.614, 8.118], [5.545, 5.747, 6.622], [3.828, 6.343, 9.562], [4.013, 0.08, 6.042], [1.456, 1.26, 12.181], [2.703, 2.307, 12.438], [0.844, 5.516, 11.671], [9.98, 6.447, 5.241], [7.194, 0.444, 12.258], [4.756, 4.007, 8.39], [8.766, 2.486, 14.972], [0.583, 4.335, 8.73], [5.452, 8.286, 10.492], [3.948, 7.692, 10.487], [0.914, 9.46, 8.98], [7.845, 2.907, 6.503], [2.168, 4.977, 12.477], [2.208, 10.229, 9.528], [8.814, 4.104, 5.982], [8.344, 1.584, 5.668], [6.611, 7.559, 8.299], [1.002, 4.284, 5.587], [5.262, 9.753, 6.658], [1.362, 9.98, 6.466], [8.335, 0.04, 6.19], [10.143, 5.045, 6.081], [8.086, 10.512, 10.971], [5.351, 8.254, 6.035], [4.869, 4.975, 14.762], [3.779, 7.202, 12.012], [2.798, 0.661, 8.294], [0.106, 2.095, 12.579], [8.593, 2.299, 16.596], [9.282, 9.518, 11.388], [9.176, 7.733, 5.879], [5.084, 4.227, 6.82], [10.095, 8.07, 7.176], [2.203, 3.553, 6.412], [0.196, 9.522, 7.531], [6.27, 3.27, 6.252], [4.989, 9.603, 8.245], [4.57, 7.622, 13.344], [9.394, 0.018, 7.445], [7.279, 9.885, 9.683], [4.658, 4.916, 9.738], [2.123, 1.965, 6.107], [3.312, 3.809, 12.329], [9.875, 10.466, 18.568], [8.344, 6.684, 10.787], [6.756, 10.362, 6.53], [8.835, 9.25, 5.261], [0.845, 4.901, 10.192], [6.176, 7.836, 13.303], [10.26, 2.956, 8.903], [2.582, 0.539, 6.695], [6.294, 7.138, 6.752], [3.054, 8.98, 10.118], [7.734, 7.048, 6.071], [4.427, 4.053, 13.479], [8.682, 1.451, 10.425], [7.532, 5.324, 11.003], [6.151, 5.321, 10.174], [10.187, 4.997, 12.73], [1.732, 0.715, 10.701], [10.331, 5.324, 7.683], [4.05, 8.994, 14.011], [8.39, 3.968, 10.434], [8.766, 2.719, 9.444], [4.118, 4.431, 16.071], [3.7, 4.014, 6.004], [6.15, 8.863, 9.172], [5.235, 0.641, 15.649], [1.827, 7.429, 22.028], [5.325, 0.746, 23.556], [0.077, 1.059, 21.73], [5.324, 3.553, 23.494], [1.703, 2.165, 19.894], [8.828, 2.179, 22.023], [2.366, 3.754, 16.465], [7.08, 5.264, 19.123], [1.825, 0.746, 23.551], [1.166, 6.321, 18.168], [9.017, 7.673, 19.955], [5.328, 8.806, 23.502], [5.328, 7.43, 22.033], [7.904, 0.89, 16.961], [2.462, 2.066, 15.242], [3.578, 10.095, 23.128], [4.603, 10.179, 18.639], [0.079, 10.097, 23.126], [10.161, 10.099, 15.423], [3.576, 1.06, 21.736], [8.827, 5.994, 23.553], [5.322, 5.992, 23.556], [7.081, 8.838, 21.551], [0.43, 5.817, 14.605], [0.077, 6.312, 21.734], [0.301, 9.092, 19.525], [5.307, 7.581, 19.868], [1.825, 5.993, 23.549], [3.576, 6.313, 21.733], [1.823, 3.553, 23.489], [7.076, 6.314, 21.741], [2.984, 7.38, 17.823], [3.57, 3.583, 21.539], [0.074, 4.842, 23.118], [0.911, 3.927, 15.029], [0.076, 8.833, 21.548], [6.394, 5.222, 15.047], [0.133, 3.206, 19.131], [3.573, 4.843, 23.12], [5.326, 2.179, 22.027], [2.169, 10.033, 19.494], [0.707, 7.108, 11.59], [7.078, 10.096, 23.132], [7.75, 6.933, 17.223], [1.826, 2.178, 22.02], [6.993, 3.373, 19.43], [1.83, 8.804, 23.497], [8.826, 3.555, 23.492], [0.072, 3.584, 21.535], [3.123, 7.98, 15.87], [5.99, 9.878, 17.09], [3.591, 8.511, 19.345], [7.393, 9.182, 18.314], [7.075, 3.587, 21.541], [7.077, 1.064, 21.742], [8.828, 8.805, 23.505], [7.737, 3.496, 17.339], [2.577, 9.782, 16.31], [7.075, 4.844, 23.125], [7.234, 7.348, 19.183], [3.465, 1.282, 19.346], [1.712, 7.436, 19.891], [8.832, 0.747, 23.553], [9.068, 9.542, 17.031], [1.724, 5.931, 16.269], [1.768, 4.327, 18.356], [10.153, 2.439, 17.213], [3.271, 2.039, 17.578], [3.586, 8.837, 21.546], [5.304, 2.269, 19.808], [8.828, 7.432, 22.034], [1.326, 10.548, 13.295], [1.467, 7.694, 14.551], [4.143, 6.477, 14.464], [3.458, 0.836, 16.073], [5.063, 8.304, 16.513], [7.38, 4.894, 12.538], [7.573, 7.012, 14.903], [0.026, 8.04, 17.733], [3.971, 3.985, 10.862], [9.93, 5.096, 18.493], [8.709, 3.258, 12.837], [0.416, 1.648, 14.837], [9.281, 5.649, 15.606], [8.787, 2.589, 19.827], [7.414, 9.235, 15.544], [9.48, 7.776, 13.649], [0.378, 9.067, 14.051], [8.482, 5.258, 17.324], [6.133, 10.031, 13.912], [9.467, 7.742, 11.735]]}, "notes_on_the_results": {"known_limit": "Where our DFT code holds a lanthanide's 4f shell in the core, it uses pslibrary's PAW files with an added f projector. That projector was set by agreement with VASP, so a repeat in VASP isn't wholly independent. "}, "run_times": ["melt and quench of 2 cells with the learned potential PET-MAD, 64 runs (164 atoms): 2,379 to 7,115 s each on 4 vCPUs (AMD EPYC, Intel Xeon).", "r²SCAN relaxation in our DFT code, 128 runs (164 atoms): 133 to 1,207 s each on 16 vCPUs (AMD EPYC, Intel Xeon).", "HSE06 single point in our DFT code, 4 runs (164 atoms): 446 to 975 s each on 16 vCPUs (AMD EPYC, Intel Xeon)."]}